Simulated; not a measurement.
{"formula": "Dy4Ni10Ga21", "space_group": "C2/m", "property": "orbital make-up of the electronic states", "method": {"name": "r²SCAN, with Löwdin's projections of the states", "program": "our DFT code", "known_error": "In our tests on 61 crystals, our DFT code and VASP agreed within 0.05 eV on a centre and 1 point on a share nine times in ten, but another choice of orbitals often changes a share by 10 to 60% of itself, and typically moves a centre by 0.1 eV, or by 0.3 for an early metal's d and 0.7 for a metal's p."}, "notes": ["Our DFT code projects the states on free atoms' orbitals, made orthogonal by Löwdin's method, and our own script averages over energy, so counts and shares are approximate.", "A shell's centre is the mean energy of the middle 80% of its filled states, over all its element's atoms, and its marks are the means around their 10% and 90% points. Its count includes its share of the bonds, so a formally empty shell has one too.", "Energies are from the Fermi level, and states are counted down to −12 eV, or −17 for Dy 5d, Ga 4s and Ga 4p. A shell may have gaps between its marks, so its centre is a mean and needn't be a level. Weight in a distant band can pull a mark far out, and the centre too.", "Densities of states are of both spins, and are converged to about 5%, except beside narrow peaks and in dips. Those at the Fermi level are averaged over about 0.1 eV, so beside a steep edge they take in its tail.", "The rest of the states lies in shells that aren't named, such as most elements' outer s, or in no orbital, as between the atoms. Most metals' empty p shells aren't projected on, so their neighbours' counts and shares take in part of that weight.", "The d shell of Dy is wide enough to take in part of the neighbours' states, so its weight in the filled states and at the Fermi level can be too high.", "The remaining notes are on the crystal's structure and ground state.", "Dy is calculated as trivalent, with its 4f electrons held in the core, so their moment and levels are left out. Its PAW file is pslibrary's, regenerated with an added f projector that was set by agreement with VASP."], "structure": {"cell": {"a": 20.736, "b": 4.049, "c": 15.282, "beta": 124.86}, "sites": [["Dy", "4i", 0.2709, 0, 0.6772], ["Dy", "4i", 0.3805, 0, 0.1674], ["Ni", "4i", 0.0015, 0, 0.6848], ["Ni", "4i", 0.153, 0, 0.3894], ["Ni", "4i", 0.2508, 0, 0.8854], ["Ni", "4i", 0.3683, 0, 0.3964], ["Ni", "4i", 0.4761, 0, 0.8941], ["Ga", "2a", 0, 0, 0], ["Ga", "4i", 0.04, 0, 0.8687], ["Ga", "4i", 0.1017, 0, 0.4984], ["Ga", "4i", 0.1131, 0, 0.204], ["Ga", "4i", 0.1261, 0, 0.694], ["Ga", "4i", 0.2032, 0, 0.0033], ["Ga", "4i", 0.2528, 0, 0.2062], ["Ga", "4i", 0.2994, 0, 0.4971], ["Ga", "4i", 0.3831, 0, 0.9472], ["Ga", "4i", 0.4348, 0, 0.7044], ["Ga", "4i", 0.4946, 0, 0.41]], "relaxed_in": "r²SCAN", "starting_structure": "a calculated one from the Materials Project"}, "values": {"filled_shells": {"Dy 5d": {"electrons_per_atom": 2.4, "centre_eV": -3.02, "lower_mark_eV": -7.2, "upper_mark_eV": -0.6}, "Ni 3d": {"electrons_per_atom": 8.9, "centre_eV": -2.17, "lower_mark_eV": -3.5, "upper_mark_eV": -1.1}, "Ga 4s": {"electrons_per_atom": 1.1, "centre_eV": -6.77, "lower_mark_eV": -10.2, "upper_mark_eV": -2.6}, "Ga 4p": {"electrons_per_atom": 2.2, "centre_eV": -3.84, "lower_mark_eV": -8.6, "upper_mark_eV": -0.9}}, "states_at_the_fermi_level_per_eV_per_atom": 0.28, "mean_states_per_eV_per_atom_in_ranges_from_the_fermi_level": {"−1.5 to 0 eV": 0.56, "−0.3 to 0 eV": 0.29, "0 to 0.3 eV": 0.28, "0 to 1.5 eV": 0.27}, "shares_at_the_fermi_level_percent": {"Ga 4p": 39, "Ni 3d": 33, "Dy 5d": 15, "Ga 4s": 8, "the rest": 5}, "states_at_the_fermi_level_per_eV_per_atom_of_its_element": {"Dy 5d": 0.38, "Ni 3d": 0.33, "Ga 4s": 0.038, "Ga 4p": 0.18}}, "ground_state": {"method": "r²SCAN", "program": "our DFT code", "energy_above_hull_meV_per_atom": 9, "magnetic_order_without_4f_moments": "none"}, "notes_on_the_results": {"notes": ["Within 1.5 eV of the Fermi level the density of states, per eV and atom and averaged over about 0.1 eV, is highest (1.03) at the lower end of that range. Within 1.5 eV of the Fermi level it is lowest (0.21) at +0.50 eV."]}, "run_times": {"this_property": ["Our DFT code, r²SCAN single point with density of states (35 atoms, 9×9×9 k-mesh, 17×17×17 k-mesh for the density of states): 26 min on 16 vCPUs (AMD EPYC)."]}}